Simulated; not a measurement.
{"formula": "CrSn2F6", "space_group": "P-1", "property": "band gap and magnetic moments under pressure", "method": {"name": "r²SCAN+U+rVV10 (U = 1 eV on Cr), from cells of slightly less and more volume with the shape and atoms relaxed, at 0 K", "program": "dft", "known_error": "In our tests of r²SCAN on nine mostly stiff crystals without moments, the gap's dE/d ln V was on average 1.0 eV from the measured one and its dE/dP 7 meV per GPa, though a soft crystal's error per GPa can be many times that, and those tests say nothing of a magnet's slopes."}, "notes": ["Its molecules, chains or layers are only weakly bound to one another, so the modulus, and any slope per GPa, is rough.", "The slopes leave out spin–orbit coupling, which can change them.", "The remaining notes are on the crystal's structure and ground state.", "In our tests on five chlorides and bromides, the gap in r²SCAN with a U was up to 1.5 eV too narrow. We have tested no fluoride, whose gap may be several eV too narrow.", "r²SCAN+U+rVV10 can choose the wrong magnetic order, or give one to a crystal that really has none."], "caution": "The crystal's structure or ground state is in some doubt; see the notes after the results.", "values": {"gap_slope_with_pressure_meV_per_GPa": -153, "gap_slope_with_log_volume_eV": 3.56, "least_direct_gap_slope_with_log_volume_eV": 3.37, "log_moment_slope_with_log_volume": 0.03, "hydrostatic_bulk_modulus_GPa": 23.3}, "structure": {"cell": {"a": 4.71, "b": 5.232, "c": 6.031, "alpha": 70.01, "beta": 84.27, "gamma": 91.94}, "sites": [["Cr", "1a", 0, 0, 0], ["Sn", "2i", 0.334, 0.3601, 0.3089], ["F", "2i", -0.0705, 0.3056, 0.7147], ["F", "2i", -0.0539, 0.2236, 0.2103], ["F", "2i", 0.5567, 0.721, 0.0278]], "relaxed_in": "r²SCAN+U+rVV10 (U = 1 eV on Cr)", "starting_structure": "a calculated one from the Alexandria database"}, "ground_state": {"method": "r²SCAN+U+rVV10", "program": "dft", "energy_above_hull_meV_per_atom": 76, "band_gap_eV": 1.96, "band_gap_with_spin_orbit_eV": 1.94, "magnetic_order": "antiferromagnetic", "kind_of_order_is_decided_in_this_method": false}, "notes_on_the_results": {"notes": ["With 2% less and more volume (steps of 0.02 in ln V), and the shape and atoms relaxed, in the same magnetic order, the pressure changes by +0.51 and −0.42 GPa, which is a bulk modulus of 23.3 GPa. Each 1% of volume changes a by 0.31%, b by 0.26% and c by 0.48%, and the angles too.", "The r²SCAN+U+rVV10 gap changes by −72 meV when squeezed and by +70 meV when stretched, so dE/d ln V is 3.56 eV and dE/dP is −152.9 meV per GPa.", "The least direct gap changes by −68 meV when squeezed and by +67 meV when stretched, so its dE/d ln V is 3.37 eV and its dE/dP is −144.4 meV per GPa.", "The integral of the spin density's size, which is 0.45 μB per atom, changes by −0.06% when squeezed and by +0.06% when stretched, so d ln m/d ln V is 0.03.", "The remaining notes are on the crystal's structure and ground state.", "The crystal's relaxation moved far from the starting structure.", "The magnetic order is undecided, since the lowest states are too close to rank with confidence.", "The gap depends on the order: in r²SCAN+U+rVV10 and on the same k-points, another state, with a net moment of 4.0 μB per formula unit, has a gap that is 0.10 eV narrower."]}, "run_times": {"this_property": ["r²SCAN+U+rVV10 relaxation in a fixed cell, 11 runs (18 atoms, 144 k-points, spin-polarised): from 25 s (1 step) to 1.9 min (5 steps) on 16 vCPUs (Intel Xeon), summing to 13 min.", "r²SCAN+U+rVV10 single point with band energies, 3 runs (18 atoms, 144 k-points, bands at 67 k-points, spin-polarised): 30 to 36 s each on 16 vCPUs (Intel Xeon), summing to 97 s.", "Together these used 3.8 vCPU-hours."]}}